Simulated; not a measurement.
{"material": "amorphous SiO₂/largely crystalline HfO₂ with an oxide layer of 50% Lu and 50% Sc", "family": "dipole layers between amorphous silica and largely crystalline hafnia", "design": {"dopant": "Sc", "codopant": "Lu", "share": 50}, "added_cations_1e14_per_cm2": {"Lu": 3.63, "Sc": 3.63}, "method": "Learned potentials made this structure. NEP89 quenched the two films, and PET-MAD relaxed them, and then, with every mass set to 25 u, melted the middle of the stack at 5000 K, held it at 3200 K for 4.5 ps, cooled it to 1400 K in 9 ps and then to 100 K, and relaxed it. r²SCAN at 500 eV (PAW, Γ point, dipole correction) then relaxed it for up to 12 steps, towards 0.12 eV/Å. Atoms tagged 0 stayed where the potentials put them, and those tagged 2 moved as one body. The undoped stacks' and crystalline oxides' values were calculated beforehand in the DFT code, with the same PAW files. A threshold shift is the vacuum step of a blank, which is the same stack with a layer of HfO₂, less this stack's.", "check_against_measurements": "This method missed its check: for six elements, differences between mean shifts were 0.32 V off, where 0.25 was allowed and predicting no change gives 0.44. That supports a large change's direction, and not its size. The other quantities are unchecked. No measured shift was compared for Lu. Measured with Sc alone, in other stacks: −0.05 V for a whole film of its oxide, with fixed charge taken out (Adachi et al., ECS Transactions 11(4), 157, 2007).", "limits": "There is no silicon channel, gate metal or fixed charge, and the layer was put at the interface by hand. The potentials have no explicit long-range electrostatics. PET-MAD's energies favour large dipoles more than r²SCAN's do, so it probably exaggerates differences between layers. The slab's free faces can set its gap. The melt's height is fixed by an assumed volume for each oxide, which the added thickness mostly repeats.", "note": "This is one small glass. Its step scatters from glass to glass by 0.6 to 1.2 V, depending on the layer, so only the mean of many is a prediction. A state's shares are as the DFT code divides it among the atoms, and another division would give other shares.", "zero_of_the_shifts": "The blank only adds HfO₂ to HfO₂, which should shift nothing, yet its vacuum step lies 0.26 ± 0.05 V from that of the stack with no layer, for an unknown cause. So the zero of these shifts is unsure by about that much, and those from the blank were mostly more negative than the measured ones. This layer's mean shift is negative from the blank and positive from the stack with no layer, so the calculation doesn't show which way it moves a threshold.", "threshold_shift_of_all_cells_V": {"mean": -0.151, "standard_error": 0.079, "cells": 128, "mean_from_the_stack_with_no_layer": 0.113}, "r2SCAN": {"vacuum_step_hafnia_less_silica_eV": -1.178, "slab_gap_eV": 4.402, "highest_filled_state_shares": {"O": 0.93, "Si": 0.01, "Hf": 0.02, "Sc": 0.03, "Lu": 0.01}, "lowest_empty_state_shares": {"O": 0.37, "Si": 0.0, "Hf": 0.6, "Sc": 0.02, "Lu": 0.0}, "threshold_shift_V": -0.599, "largest_force_left_eV_per_angstrom": 0.085, "dopants": {"Lu": {"effective_coordination_number": 5.84, "oxygen_bond_angstrom": 2.243, "share_of_its_oxygens_on_Si": 0.52, "share_of_its_oxygens_on_Hf": 0.52}, "Sc": {"effective_coordination_number": 5.55, "oxygen_bond_angstrom": 2.132, "share_of_its_oxygens_on_Si": 0.39, "share_of_its_oxygens_on_Hf": 0.56}}, "Si_O_Si_bridges": 40, "oxygens_on_one_Si": 16, "O_O_bonds": 0}, "structure_from_the_learned_potentials": {"cell_angstrom": [10.5, 10.5, 29.0], "elements": "O O Si O Si Si Si O O O O Si O O O O O O O Si O Si O Si O Si Si O O Si O Si O O O O O Si O O Si O Si Si O O Si O O O O Si Si O O O Si O Si O O O O O O O O Si O Si Si O O O O O Hf O O Hf Hf Hf O O Hf O O O O O Hf O O Hf Hf Hf Hf O O O O O Hf O Hf O O O Hf O O O O O O O Hf Hf Hf Hf Hf O Hf Hf O O O O O O Hf O O Hf O O O Hf O O Hf O O O O Sc O O O O Sc O O O O Sc Lu Lu O O O Lu Sc Lu", "tags": "10101110010010010110101010010010010000111011101000000100111001110110001011212111111121122221121212111121122121122222111111212111111121111221111111111111111111111111", "positions_angstrom": [[3.479, 1.577, 10.075], [4.858, 1.587, 7.573], [4.984, 6.875, 9.475], [4.294, 5.002, 6.651], [0.46, 3.337, 12.118], [3.121, 2.122, 11.614], [10.438, 10.036, 15.14], [9.667, 4.363, 6.056], [8.791, 8.791, 8.199], [2.065, 3.344, 11.823], [9.619, 6.216, 7.719], [8.195, 3.984, 6.676], [4.236, 6.107, 10.703], [8.882, 0.385, 5.104], [7.023, 5.058, 6.32], [8.171, 0.91, 12.062], [2.601, 3.229, 5.84], [2.608, 0.862, 12.509], [6.074, 3.538, 9.929], [2.325, 1.642, 5.94], [8.836, 6.642, 12.532], [7.65, 1.052, 5.95], [1.29, 9.966, 14.234], [9.894, 7.629, 8.455], [5.452, 10.393, 11.815], [5.708, 5.776, 6.908], [1.197, 8.036, 6.18], [10.377, 4.75, 11.511], [0.794, 8.129, 7.777], [0.125, 5.529, 6.625], [5.853, 8.108, 10.162], [8.999, 10.402, 8.205], [2.305, 1.253, 7.544], [10.097, 8.452, 15.419], [0.942, 1.291, 5.198], [7.701, 0.554, 7.502], [5.988, 5.991, 8.496], [3.509, 1.893, 8.45], [6.87, 8.648, 12.747], [4.456, 8.013, 12.394], [4.203, 6.382, 12.339], [0.524, 9.231, 5.327], [5.686, 8.789, 11.619], [2.535, 0.448, 14.07], [10.42, 2.97, 13.624], [8.339, 3.732, 8.273], [2.556, 5.976, 14.806], [3.242, 3.494, 8.46], [4.696, 9.592, 7.016], [5.389, 7.23, 6.246], [7.774, 2.646, 5.897], [4.857, 0.524, 6.315], [4.173, 8.086, 6.924], [8.064, 5.325, 10.421], [3.883, 7.493, 8.418], [3.593, 0.827, 5.331], [7.585, 3.955, 9.685], [2.461, 1.675, 15.161], [9.378, 6.016, 11.124], [1.544, 5.079, 7.285], [6.196, 0.616, 5.417], [8.294, 2.693, 10.446], [4.459, 2.666, 12.36], [9.951, 7.156, 10.058], [0.556, 6.672, 5.559], [9.255, 0.316, 9.72], [2.845, 6.033, 13.168], [10.387, 0.167, 5.684], [2.803, 8.039, 6.063], [2.924, 4.26, 7.055], [9.145, 1.404, 10.887], [10.269, 0.291, 7.295], [5.13, 2.761, 20.613], [10.161, 2.804, 18.211], [6.161, 4.518, 22.072], [3.16, 8.102, 19.26], [1.886, 6.264, 23.049], [5.104, 6.278, 20.63], [0.626, 1.075, 19.803], [1.693, 6.29, 19.35], [6.854, 6.108, 16.799], [3.45, 1.049, 17.057], [3.558, 4.757, 15.376], [8.556, 8.078, 21.136], [9.571, 1.015, 22.827], [7.77, 2.912, 19.222], [0.628, 4.554, 19.84], [6.159, 1.017, 22.079], [8.357, 2.765, 23.173], [3.215, 8.016, 23.01], [7.049, 6.27, 21.454], [5.524, 7.607, 17.232], [10.313, 6.356, 18.28], [1.886, 9.761, 23.052], [4.152, 8.032, 21.159], [7.049, 2.766, 21.454], [1.586, 2.792, 19.356], [8.355, 6.26, 23.169], [8.137, 7.797, 17.373], [7.884, 6.228, 19.562], [6.921, 9.264, 15.316], [9.964, 9.764, 18.594], [9.573, 4.516, 22.814], [3.179, 1.141, 19.117], [3.852, 4.362, 17.416], [3.211, 1.014, 23.0], [0.134, 2.758, 22.11], [8.689, 2.72, 15.72], [7.049, 9.768, 21.457], [8.555, 4.404, 21.115], [2.652, 6.269, 21.186], [8.354, 9.762, 23.18], [0.133, 6.263, 22.113], [0.133, 9.761, 22.122], [6.158, 8.017, 22.081], [0.846, 4.511, 23.887], [4.185, 4.512, 21.19], [4.127, 1.028, 21.14], [3.586, 8.145, 17.194], [9.15, 4.565, 19.127], [6.789, 9.49, 17.395], [3.016, 7.416, 15.411], [9.571, 8.016, 22.822], [9.129, 7.983, 19.177], [3.213, 4.517, 22.999], [0.667, 7.999, 19.893], [2.264, 9.769, 17.396], [2.59, 9.833, 21.157], [7.257, 3.438, 12.98], [3.182, 4.383, 19.354], [5.764, 10.156, 13.972], [5.074, 9.786, 20.65], [0.846, 1.016, 23.896], [9.114, 1.116, 18.936], [7.437, 9.454, 19.382], [4.851, 10.078, 17.255], [2.634, 2.726, 21.198], [1.885, 2.763, 23.047], [0.845, 8.01, 23.894], [8.536, 1.01, 20.974], [1.505, 9.78, 19.325], [2.769, 6.194, 17.63], [4.847, 2.554, 16.637], [6.311, 1.474, 14.279], [3.908, 10.227, 14.598], [8.413, 8.383, 14.033], [6.501, 4.592, 15.378], [9.154, 10.389, 14.19], [5.405, 5.556, 13.054], [7.615, 0.874, 17.488], [8.423, 1.934, 13.939], [8.435, 4.881, 17.235], [2.23, 2.898, 17.401], [8.026, 6.604, 15.034], [1.04, 5.508, 15.213], [7.344, 5.344, 13.505], [9.93, 6.5, 16.176], [0.406, 2.701, 15.909], [5.729, 4.775, 17.845], [0.084, 1.985, 11.252], [0.089, 0.673, 16.26], [5.056, 3.421, 14.348], [7.168, 2.988, 17.024], [6.325, 2.096, 11.484]]}, "structure_after_r2SCAN": {"cell_angstrom": [10.5, 10.5, 29.0], "elements": "O O Si O Si Si Si O O O O Si O O O O O O O Si O Si O Si O Si Si O O Si O Si O O O O O Si O O Si O Si Si O O Si O O O O Si Si O O O Si O Si O O O O O O O O Si O Si Si O O O O O Hf O O Hf Hf Hf O O Hf O O O O O Hf O O Hf Hf Hf Hf O O O O O Hf O Hf O O O Hf O O O O O O O Hf Hf Hf Hf Hf O Hf Hf O O O O O O Hf O O Hf O O O Hf O O Hf O O O O Sc O O O O Sc O O O O Sc Lu Lu O O O Lu Sc Lu", "tags": "10101110010010010110101010010010010000111011101000000100111001110110001011212111111121122221121212111121122121122222111111212111111121111221111111111111111111111111", "positions_angstrom": [[3.558, 1.549, 10.045], [4.858, 1.587, 7.573], [5.01, 6.896, 9.446], [4.294, 5.002, 6.651], [0.62, 3.34, 12.004], [3.264, 2.104, 11.576], [10.655, 10.004, 15.036], [9.667, 4.363, 6.056], [8.791, 8.791, 8.199], [2.226, 3.336, 11.762], [9.619, 6.216, 7.719], [8.195, 3.984, 6.676], [4.307, 6.11, 10.668], [8.882, 0.385, 5.104], [7.023, 5.058, 6.32], [8.336, 0.895, 12.008], [2.601, 3.229, 5.84], [2.775, 0.806, 12.416], [6.161, 3.511, 9.954], [2.325, 1.642, 5.94], [9.051, 6.623, 12.488], [7.65, 1.052, 5.95], [1.508, 9.911, 14.139], [9.894, 7.629, 8.455], [5.594, 10.372, 11.756], [5.708, 5.776, 6.908], [1.197, 8.036, 6.18], [10.535, 4.738, 11.372], [0.794, 8.129, 7.777], [0.125, 5.529, 6.625], [5.921, 8.123, 10.076], [8.999, 10.402, 8.205], [2.305, 1.253, 7.544], [10.327, 8.42, 15.293], [0.942, 1.291, 5.198], [7.701, 0.554, 7.502], [5.988, 5.991, 8.496], [3.509, 1.893, 8.45], [7.068, 8.626, 12.612], [4.632, 8.004, 12.369], [4.368, 6.37, 12.288], [0.524, 9.231, 5.327], [5.835, 8.773, 11.547], [2.723, 0.422, 13.976], [10.572, 2.99, 13.505], [8.339, 3.732, 8.273], [2.805, 5.898, 14.706], [3.242, 3.494, 8.46], [4.696, 9.592, 7.016], [5.389, 7.23, 6.246], [7.774, 2.646, 5.897], [4.857, 0.524, 6.315], [4.173, 8.086, 6.924], [8.151, 5.336, 10.427], [3.883, 7.493, 8.418], [3.593, 0.827, 5.331], [7.658, 3.96, 9.707], [2.627, 1.681, 15.01], [9.514, 5.998, 11.066], [1.544, 5.079, 7.285], [6.196, 0.616, 5.417], [8.437, 2.729, 10.445], [4.606, 2.621, 12.319], [10.034, 7.174, 10.035], [0.556, 6.672, 5.559], [9.31, 0.317, 9.696], [3.004, 5.98, 13.068], [10.387, 0.167, 5.684], [2.803, 8.039, 6.063], [2.924, 4.26, 7.055], [9.286, 1.426, 10.838], [10.269, 0.291, 7.295], [5.528, 2.694, 20.386], [10.529, 2.777, 18.023], [6.556, 4.452, 21.844], [3.519, 8.055, 19.052], [2.281, 6.198, 22.821], [5.498, 6.215, 20.401], [0.994, 1.02, 19.589], [2.057, 6.233, 19.16], [7.18, 6.04, 16.719], [3.753, 0.981, 16.839], [3.844, 4.712, 15.235], [8.943, 7.98, 20.92], [9.966, 0.95, 22.599], [8.142, 2.845, 19.033], [1.002, 4.501, 19.657], [6.554, 0.952, 21.852], [8.752, 2.699, 22.946], [3.61, 7.95, 22.783], [7.444, 6.204, 21.226], [5.838, 7.535, 17.074], [10.677, 6.298, 18.088], [2.281, 9.696, 22.825], [4.549, 7.968, 20.941], [7.444, 2.701, 21.227], [1.963, 2.736, 19.178], [8.75, 6.194, 22.942], [8.466, 7.748, 17.199], [8.215, 6.159, 19.315], [7.176, 9.21, 15.17], [10.33, 9.696, 18.414], [9.968, 4.45, 22.586], [3.554, 1.08, 18.905], [4.19, 4.293, 17.249], [3.606, 0.948, 22.772], [0.529, 2.692, 21.883], [8.912, 2.658, 15.623], [7.444, 9.702, 21.23], [8.944, 4.364, 20.891], [3.055, 6.211, 20.97], [8.749, 9.696, 22.952], [0.528, 6.197, 21.886], [0.528, 9.696, 21.894], [6.553, 7.952, 21.853], [1.241, 4.445, 23.659], [4.589, 4.45, 20.974], [4.521, 0.961, 20.915], [3.913, 8.102, 17.009], [9.538, 4.508, 18.912], [7.098, 9.416, 17.242], [3.265, 7.356, 15.263], [9.966, 7.95, 22.595], [9.498, 7.926, 18.97], [3.608, 4.452, 22.771], [1.038, 7.935, 19.71], [2.572, 9.718, 17.201], [2.986, 9.772, 20.941], [7.384, 3.408, 12.937], [3.548, 4.314, 19.171], [5.953, 10.09, 13.898], [5.467, 9.72, 20.42], [1.241, 0.95, 23.668], [9.496, 1.056, 18.691], [7.812, 9.359, 19.197], [5.17, 10.013, 17.069], [3.034, 2.653, 20.985], [2.28, 2.697, 22.819], [1.24, 7.944, 23.666], [8.935, 0.936, 20.739], [1.865, 9.717, 19.138], [3.142, 6.128, 17.465], [5.163, 2.487, 16.431], [6.528, 1.39, 14.147], [4.101, 10.261, 14.587], [8.644, 8.354, 13.895], [6.755, 4.601, 15.265], [9.386, 10.363, 14.074], [5.593, 5.557, 12.96], [7.908, 0.79, 17.348], [8.622, 1.887, 13.861], [8.8, 4.827, 17.039], [2.581, 2.85, 17.229], [8.265, 6.584, 14.915], [1.314, 5.378, 15.126], [7.533, 5.336, 13.416], [10.189, 6.438, 16.0], [0.665, 2.711, 15.762], [6.082, 4.639, 17.726], [0.248, 1.986, 11.137], [0.305, 0.658, 16.145], [5.343, 3.383, 14.24], [7.414, 2.916, 16.924], [6.467, 2.029, 11.456]]}, "run_times": ["melt and quench of 2 cells with the learned potential PET-MAD, 64 runs (164 atoms): 2,068 to 5,318 s each on 4 vCPUs (AMD EPYC, Intel Xeon).", "r²SCAN relaxation, 128 runs (164 atoms): 130 to 958 s each on 16 vCPUs (AMD EPYC, Intel Xeon).", "HSE06 single point, 4 runs (164 atoms): 495 to 709 s each on 16 vCPUs (AMD EPYC)."]}